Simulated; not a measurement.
{"formula": "Cm(IO3)3", "space_group": "P2_1/c", "property": "refractive index and optical absorption", "method": {"name": "r²SCAN by independent particles, moved to HSE06's gap, without excitons, local fields, phonons or spin–orbit coupling", "program": "dft", "known_error": "We have no test on magnets, and in our tests on 54 other crystals with direct gaps over 1.2 eV, it missed the refractive index measured below the gap by 3% on average."}, "notes": ["Spin–orbit coupling, which is left out, narrows the band gap by an estimated 0.76 eV, and may move the onsets by as much.", "The onsets share the error of HSE06's gap. We have no test on such magnets, and in our tests on four magnetic dioxides of actinides HSE06 missed the measured gap by 0.3 eV on average.", "Coordinates of k are in the reciprocal axes of the conventional cell.", "The remaining notes are on the crystal's structure and ground state.", "A real form can lie above another if it is made at high pressure or temperature. DFT can also misrank two forms, as r²SCAN puts rutile above anatase, and hcp Co above bcc.", "Nearly all the compounds of Cm from which the hull is built are copies of like elements' compounds, so a missing competing phase is likelier than usual.", "The gap in r²SCAN is typically 20 to 30% too narrow, by our tests.", "With spin–orbit coupling a gap in r²SCAN is usually too narrow, so it needn't be nearer the real one than the gap without.", "r²SCAN can choose the wrong magnetic order, or give one to a crystal that really has none."], "caution": "The crystal's structure or ground state is in some doubt; see the notes after the results.", "values": {"refractive_index_at_long_wavelengths": 1.96, "electronic_permittivity": 3.85, "refractive_index_at_589_nm": 2.0, "refractive_index_at_589_nm_by_polarisation": {"along b": 1.95, "at 38° from c": 2.0, "at 48° from a": 2.05}, "birefringence_at_long_wavelengths": 0.093, "birefringence_at_589_nm": 0.101, "abbe_number": 32, "onset_of_direct_absorption_at_1_per_μm_eV": 4.95, "onset_above_band_gap_eV": 0.11, "onset_of_direct_absorption_at_10_per_μm_eV": 5.32, "direct_absorption_at_589_nm_per_μm": 0, "efficiency_of_an_ideal_solar_cell_0.5_μm_thick_by_direct_absorption_percent": 0.0}, "structure": {"cell": {"a": 7.25, "b": 8.605, "c": 13.542, "beta": 99.9}, "sites": [["Cm", "4e", 0.1753, 0.2442, 0.1444], ["I", "4e", 0.1708, 0.708, 0.1125], ["I", "4e", 0.2685, 0.0196, 0.891], ["I", "4e", 0.3284, 0.5426, 0.8592], ["O", "4e", 0.0229, 0.523, 0.3865], ["O", "4e", 0.0286, 0.1698, 0.4844], ["O", "4e", 0.1469, 0.6885, 0.8257], ["O", "4e", 0.1633, 0.5301, 0.1838], ["O", "4e", 0.238, 0.2063, 0.8269], ["O", "4e", 0.3204, 0.0752, 0.0213], ["O", "4e", 0.3396, 0.0289, 0.2343], ["O", "4e", 0.3604, 0.6649, 0.046], ["O", "4e", 0.4763, 0.1727, 0.6327]], "relaxed_in": "r²SCAN", "starting_structure": "a measured one from the Crystallography Open Database"}, "ground_state": {"method": "r²SCAN", "program": "dft", "energy_above_hull_meV_per_atom": 7, "magnetic_order": "antiferromagnetic", "kind_of_order_is_decided_in_this_method": false}, "notes_on_the_results": {"notes": ["Every transition is moved up by 1.33 eV, which makes the least direct gap 4.92 eV, as in HSE06. The band gap in HSE06 is 4.84 eV, and without phonons nothing is absorbed between the two.", "The transition across r²SCAN's least direct gap, at a point near k = (0.33, 0.4, −0.33), is weak: its Kane energy 2|p|²/m is 0.03 eV, as a mean over polarisations. The first transition at that point whose mean Kane energy is 1 eV or more lies 1.17 eV higher.", "The polarisations' onsets lie close together: their spread, from where one reaches 1 per μm to where all do, is 0.07 eV.", "Up to 12 eV, the mean ε₂, smoothed by 0.1 eV, has peaks of 5.1 at 7.0 eV and 3.4 at 10.3 eV.", "In a magnet one shift for all transitions is crude, and those within an ion's own shell, which colour many such crystals, are missing. Local fields, which are strong in a molecule or a molecular ion, would lower the index most along its bonds, and can halve the birefringence. If p, d or f levels of Cm and I form a band edge, spin–orbit coupling mixes them, which can brighten a weak or forbidden transition, though not one that parity forbids. r²SCAN misplaces the f levels of Cm, so the transitions from or to them are unreliable.", "The remaining notes are on the crystal's structure and ground state.", "The crystal lies 7 meV per atom above another structure of this formula, in space group P2_1/c too but with its atoms arranged differently.", "The magnetic order is undecided, since the lowest states are too close to rank with confidence.", "The gap depends on the order: in r²SCAN and on the same k-points, another state, with a net moment of 3.5 μB per formula unit, has a gap that is 0.08 eV narrower.", "The ground state's band edges weren't searched for again with spin–orbit coupling, so its gap with that may be too wide."]}, "run_times": {"this_property": ["HSE06 single point with band energies (52 atoms, 8 k-points, bands at 5 k-points, spin-polarised): 9.5 min on 32 vCPUs (AMD EPYC).", "r²SCAN single point with independent-particle optics, 2 runs (52 atoms, 48 k-points, spin-polarised): 16 min (1 k-point for the optics, 142 empty bands) and 2.3 h (218 empty bands, k·p interpolation between the k-points) on 16 vCPUs (Intel Xeon).", "Together these used 46 vCPU-hours."]}}